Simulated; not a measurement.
{"formula": "Ga2Al4O8(O2)", "space_group": "Pnnm", "property": "dielectric response", "method": {"name": "r²SCAN perturbation theory, at 0 K", "program": "dft", "known_error": "In our tests against measurements, in r²SCAN, electronic permittivities of main-group and closed-shell compounds were typically 4% too high (65 crystals)."}, "notes": ["The indices and the reflectance, at normal incidence, hold well below the gap and above the vibrations, and the polarisability is by Clausius and Mossotti's relation. A single permittivity is a mean over directions, and the single index and the reflectance follow from the mean electronic permittivity. The principal indices are listed lowest first, and the birefringence is their spread.", "Tensors have x along a and y in the plane of a and b, and a Born tensor is that of the atom at its site's listed position, with a row for each direction of the field. An element's sites are numbered in the structure's order.", "The listed frequencies are harmonic, at Γ and transverse, with each degenerate set given once, and a negative one is imaginary. Stability away from Γ wasn't calculated.", "The remaining notes are on the crystal's structure and ground state.", "The gap in r²SCAN is typically 20 to 30% too narrow, by our tests."], "structure": {"cell": {"a": 7.838, "b": 8.345, "c": 5.875}, "sites": [["Ga", "4g", 0.1984, 0.2794, 0], ["Al", "4e", 0, 0, 0.2493], ["Al", "4g", 0.2073, 0.7004, 0], ["O", "4g", 0.006, 0.5869, 0], ["O", "4g", 0.1019, 0.8844, 0], ["O", "4g", 0.3821, 0.4057, 0], ["O", "8h", 0.1757, 0.1609, 0.2556]], "relaxed_in": "r²SCAN", "starting_structure": "a calculated one from the Alexandria database"}, "values": {"static_permittivity": null, "electronic_permittivity": 2.82, "ionic_permittivity": null, "refractive_index": 1.68, "principal_refractive_indices": [1.642, 1.649, 1.749], "birefringence": 0.107, "reflectance_below_the_gap": 0.064, "electronic_polarisability_Å3_per_formula_unit": 17.3, "static_permittivity_tensor": null, "electronic_permittivity_tensor": [[2.72, 0, 0], [0, 3.06, 0], [0, 0, 2.7]], "born_charges_e": [{"site": "Ga", "mean": 2.74, "tensor": [[2.76, 0.34, 0], [0.16, 2.77, 0], [0, 0, 2.68]]}, {"site": "Al1", "mean": 3.04, "tensor": [[2.83, 0.12, 0], [0.07, 3.11, 0], [0, 0, 3.17]]}, {"site": "Al2", "mean": 2.66, "tensor": [[2.78, -0.4, 0], [0.08, 2.46, 0], [0, 0, 2.73]]}, {"site": "O1", "mean": -1.03, "tensor": [[-1.52, 0.1, 0], [0.11, -0.99, 0], [0, 0, -0.57]]}, {"site": "O2", "mean": -1.89, "tensor": [[-1.61, 0.26, 0], [0.36, -2.19, 0], [0, 0, -1.86]]}, {"site": "O3", "mean": -1.9, "tensor": [[-1.95, -0.54, 0], [-0.4, -1.79, 0], [0, 0, -1.95]]}, {"site": "O4", "mean": -1.81, "tensor": [[-1.64, -0.45, -0.31], [-0.38, -1.69, 0.35], [-0.26, 0.24, -2.1]]}], "infrared_active_frequencies_cm-1": [125, 127, 133, 180, 201, 215, 219, 248, 268, 282, 291, 307, 316, 359, 367, 397, 429, 449, 483, 492, 498, 508, 521, 523, 594, 609, 664, 669, 682, 736, 748, 779, 782, 838, 856, 865], "permittivity_that_each_adds": null, "other_optical_frequencies_cm-1": [-39, 99, 108, 118, 131, 146, 146, 167, 199, 201, 206, 234, 238, 242, 249, 257, 276, 278, 299, 309, 326, 330, 338, 341, 376, 382, 386, 392, 423, 430, 458, 461, 472, 483, 532, 535, 545, 556, 563, 629, 642, 648, 670, 682, 702, 702, 822, 832, 836, 839, 840, 848, 860, 877, 921, 948, 961], "highest_polar_longitudinal_frequency_cm-1": 952}, "ground_state": {"method": "r²SCAN", "program": "dft", "energy_above_hull_meV_per_atom": 111, "magnetic_order": "none"}, "notes_on_the_results": {"notes": ["The static permittivity is too unsure to count as a result. A vibration at Γ is imaginary, at 39i cm⁻¹, so in r²SCAN the crystal would distort, unless zero-point motion or heat holds it. The ions' response holds only at a minimum. Moving the atoms along the vibration at 39i cm⁻¹ would lower the space group to P2_1/c. As calculated, the static permittivity would be 6.15 along a, 6.62 along b and 5.84 along c, with a mean of 6.21.", "The lowest optical vibration's kinetic energy is 98% O, and the highest one's 84% O and 15% Al.", "By site, the lowest vibration's kinetic energy is 80% O1 and 17% O4.", "The structure's symmetry forbids piezoelectricity."]}, "run_times": {"this_property": ["r²SCAN DFPT Γ-point phonons, permittivity and Born charges with their ground state (32 atoms, 24 k-points, further k-points of its own for the field's response): 4.0 min on 4 vCPUs (Intel Xeon 6975P-C)."]}}